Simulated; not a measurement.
{"formula": "BaBi2Ta2O9", "space_group": "I4/mmm", "property": "infrared spectrum", "method": {"name": "r²SCAN, from the harmonic vibrations at Γ and the Born charges", "program": "dft", "known_error": "In our tests of r²SCAN on 200 measured infrared and Raman lines of 41 crystals, half of the frequencies were within 1.6% and nine in ten within 7%, soft ones worst, but no intensity was compared with a measurement."}, "notes": ["By symmetry, the optical modes are 4A1g + 2B1g + 6Eg, seen in Raman spectra alone; 6A2u + 7Eu, seen in infrared spectra alone; and B2u, seen in neither.", "The lines are at their harmonic, transverse frequencies, and a negative one is imaginary. Stability away from Γ wasn't calculated. Intensities are areas, averaged over directions and for a mole of the formula as it's written. A relative one has the largest as 100, and is null where symmetry forbids the line. Brackets give the direction of the field that is absorbed. Only the main shares of the kinetic energy are given. A line with no motion named may still stretch bonds.", "The values leave out spin–orbit coupling.", "The remaining notes are on the crystal's structure and ground state.", "A real form can lie above another if it is made at high pressure or temperature. DFT can also misrank two forms, as r²SCAN puts rutile above anatase, and hcp Co above bcc.", "With spin–orbit coupling a gap in r²SCAN is usually too narrow, so it needn't be nearer the real one than the gap without."], "caution": "Some of these results are doubtful; see the notes after them.", "structure": {"cell": {"a": 3.936, "c": 24.772}, "sites": [["Ba", "2a", 0, 0, 0], ["Bi", "4e", 0, 0, 0.2013], ["Ta", "4e", 0, 0, 0.411], ["O", "2b", 0, 0, 0.5], ["O", "4d", 0, 0.5, 0.25], ["O", "4e", 0, 0, 0.3357], ["O", "8g", 0, 0.5, 0.0816]], "relaxed_in": "r²SCAN", "starting_structure": "a calculated one from the Materials Project"}, "values": {"infrared_active_lines": 13, "strongest_line_cm-1": null, "as_calculated_for_the_unstable_structure": {"strongest_line_cm-1": 129, "its_intensity_km_per_mol": 5682, "total_intensity_km_per_mol": 21664, "highest_polar_longitudinal_frequency_cm-1": 791, "lines": [{"frequency_cm-1": -58, "symmetry": "Eu (⊥ c)", "relative_intensity": 31, "raman_active": false, "kinetic_energy": "Bi 56%, O 24%"}, {"frequency_cm-1": 27, "symmetry": "Eg", "relative_intensity": null, "raman_active": true, "kinetic_energy": "Bi 90%"}, {"frequency_cm-1": 52, "symmetry": "A2u (∥ c)", "relative_intensity": 7, "raman_active": false, "kinetic_energy": "Bi 54%, O 19%"}, {"frequency_cm-1": 80, "symmetry": "Eg", "relative_intensity": null, "raman_active": true, "kinetic_energy": "Ta 91%"}, {"frequency_cm-1": 117, "symmetry": "A1g", "relative_intensity": null, "raman_active": true, "kinetic_energy": "Ta 75%, O 15%"}, {"frequency_cm-1": 126, "symmetry": "Eu (⊥ c)", "relative_intensity": 14, "raman_active": false, "kinetic_energy": "Ba 74%, O 19%"}, {"frequency_cm-1": 129, "symmetry": "Eu (⊥ c)", "relative_intensity": 100, "raman_active": false, "kinetic_energy": "O 53%, Ta 42%"}, {"frequency_cm-1": 151, "symmetry": "A2u (∥ c)", "relative_intensity": 0, "raman_active": false, "kinetic_energy": "Ba 63%, Ta 34%"}, {"frequency_cm-1": 160, "symmetry": "A1g", "relative_intensity": null, "raman_active": true, "kinetic_energy": "Bi 90%"}, {"frequency_cm-1": 192, "symmetry": "Eg", "relative_intensity": null, "raman_active": true, "kinetic_energy": "O 89%"}, {"frequency_cm-1": 202, "symmetry": "Eu (⊥ c)", "relative_intensity": 29, "raman_active": false, "kinetic_energy": "O 95%"}, {"frequency_cm-1": 220, "symmetry": "Eg", "relative_intensity": null, "raman_active": true, "kinetic_energy": "O 98%"}, {"frequency_cm-1": 261, "symmetry": "A2u (∥ c)", "relative_intensity": 75, "raman_active": false, "kinetic_energy": "O 76%, Ta 15%", "motion": "stretches Ta–O"}, {"frequency_cm-1": 274, "symmetry": "B2u", "relative_intensity": null, "raman_active": false, "kinetic_energy": "O 100%"}, {"frequency_cm-1": 295, "symmetry": "B1g", "relative_intensity": null, "raman_active": true, "kinetic_energy": "O 100%"}, {"frequency_cm-1": 309, "symmetry": "Eu (⊥ c)", "relative_intensity": 0, "raman_active": false, "kinetic_energy": "O 98%"}, {"frequency_cm-1": 333, "symmetry": "Eu (⊥ c)", "relative_intensity": 21, "raman_active": false, "kinetic_energy": "O 99%"}, {"frequency_cm-1": 420, "symmetry": "B1g", "relative_intensity": null, "raman_active": true, "kinetic_energy": "O 100%"}, {"frequency_cm-1": 429, "symmetry": "A1g", "relative_intensity": null, "raman_active": true, "kinetic_energy": "O 90%"}, {"frequency_cm-1": 449, "symmetry": "A2u (∥ c)", "relative_intensity": 7, "raman_active": false, "kinetic_energy": "O 98%", "motion": "stretches Ta–O"}, {"frequency_cm-1": 450, "symmetry": "Eg", "relative_intensity": null, "raman_active": true, "kinetic_energy": "O 100%"}, {"frequency_cm-1": 541, "symmetry": "A2u (∥ c)", "relative_intensity": 0, "raman_active": false, "kinetic_energy": "O 94%", "motion": "stretches Ta–O"}, {"frequency_cm-1": 581, "symmetry": "Eg", "relative_intensity": null, "raman_active": true, "kinetic_energy": "O 99%", "motion": "stretches Ta–O"}, {"frequency_cm-1": 590, "symmetry": "Eu (⊥ c)", "relative_intensity": 82, "raman_active": false, "kinetic_energy": "O 99%", "motion": "stretches Ta–O"}, {"frequency_cm-1": 742, "symmetry": "A2u (∥ c)", "relative_intensity": 14, "raman_active": false, "kinetic_energy": "O 97%", "motion": "stretches Ta–O"}, {"frequency_cm-1": 790, "symmetry": "A1g", "relative_intensity": null, "raman_active": true, "kinetic_energy": "O 93%", "motion": "stretches Ta–O"}]}}, "ground_state": {"method": "r²SCAN", "program": "dft", "energy_above_hull_meV_per_atom": 17, "magnetic_order": "none"}, "notes_on_the_results": {"notes": ["The second strongest line, at 590 cm⁻¹, is 82% as strong as the strongest, so a small error could make them change places. No line or strength counts as a value, since the structure is unstable.", "The Born charges, as means over directions and each element's atoms, are 2.82 for Ba, 4.67 for Bi, 7.67 for Ta and −3.05 for O.", "An imaginary frequency means that in r²SCAN the crystal would distort along that vibration. Moving the atoms along the vibration at 58i cm⁻¹ would lower the space group to Imm2 or Fmm2, or further, depending on how its components are combined.", "The remaining notes are on the crystal's structure and ground state.", "The crystal lies 17 meV per atom above another structure of this formula, one built by analogy with a form of BaBi₂Nb₂O₉, in space group Cmc2_1.", "Without spin–orbit coupling, a wide gap in r²SCAN of an oxide of Bi is typically within about 10% of the measured edge of absorption."]}, "run_times": {"this_property": ["r²SCAN DFPT Γ-point phonons, permittivity and Born charges with their ground state (14 atoms, 100 k-points, further k-points of its own for the field's response): 34 s on 16 vCPUs (AMD EPYC)."]}}